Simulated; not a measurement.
{"film": "amorphous InGaZnO₄ (cooled at 270 K/ps)", "defect": "one added H", "method": "Plane-wave PAW DFT in VASP 6.6.1, with the potentials In_d, Ga_d_GW, Zn, O and H, at 450 eV, in a periodic amorphous cell of about 72 metal atoms, made self-consistent at the one k-point (¼, ¼, ¼). Each run begins with a rough one in PBEsol, which in a charged cell gives a BRMIX warning, as it starts from neutral atoms. Every run is a single point at a structure that r²SCAN relaxed in our DFT code, in a cell that a learned potential had quenched. A defect's structure is a minimum from a search about one site. It needn't be the lowest there, nor its charge the stable one. The cell has one defect for about 100 O, and a uniform background cancels any charge. Its O are matched to the perfect film's by the least movement, which also names any vacant site, and a distance from the defect is from the nearest of that site and its H. r²SCAN and LAK are meta-GGAs, and HSE06 is a screened hybrid. A shift is a core electron's binding energy, as XPS sees it, less its element's mean in the perfect cell. An initial-state shift has no hole, and is that of the depth of r²SCAN's 1s level, for the metals too. A shift with the hole comes from the cost in total energy of taking an electron from one atom's O 1s, In 3d, Ga 2p or Zn 2p shell and out of the cell, while the valence electrons relax, without spin, and the atoms and the other core electrons are held. That cost less the 1s level's depth is set against its mean over eight O, or two atoms of that metal, drawn at random from the perfect cell, and the difference is added to the initial-state shift. A defect's cell is aligned with the perfect one on the levels of the half of the atoms that lie furthest from the defect. The atoms described are any hydroxyl's O, the nearest metal to any H on metal and, where electrons are trapped, the nearby metal or pair of metals whose spheres gain most s electrons in r²SCAN. Beside an H, those must also match the metals that hold the electrons in our DFT code. If that leaves no O or no metal, the most changed one is added, which is that within 4 Å whose 1s level the defect moves most, up or down. In, Ga and Zn count as bonded to O within 2.65, 2.35 and 2.5 Å, and to H within 2.45, 2.2 and 2.25, and H to O within 1.3.", "film's_making": "The film is modelled by 8 cubic, periodic and stoichiometric cells of 168 atoms, with no surface and no hydrogen of their own. A learned potential cooled each from a melt, at 270 K/ps from 1,900 to 700 K, at no pressure. r²SCAN relaxed the cells to zero pressure, though a cube keeps a shear stress of about 1 GPa, and aged them: it put a vacancy (neutral, and +2) or a proton at each O, or a hydride beside each metal atom, relaxed, undid that and relaxed again, and kept any form that was over 0.04 eV lower with no O–O or metal–metal bond. A wider search can still find lower ones. A sputtered or ALD film isn't made so, and its structure may differ.", "known_errors": "An initial-state shift can have the wrong sign beside a defect: in our first 450 or so defects, r²SCAN's hole added 0.4 to 1.0 eV at a hydroxyl, and took 0.3 to 1.0 eV from a metal with trapped electrons, 0.2 ± 0.1 from a hydride's metal and 0.1 ± 0.2 from an O beside a vacancy. Beside a charged defect that was alone, with no free carriers, the shifts would be roughly 0.2 eV higher for each positive charge and lower for each negative one, which can be 100% of them, and that isn't added. The few drawn atoms leave the zero of the shifts with a hole unsure by about 0.04 eV, or 8% of a shift of 0.5 eV. In five defects' cells, a cutoff of 600 eV or four k-points moved r²SCAN's shifts by at most 0.01 eV, or 2% of their mean size. Between gases, such shifts were within about 5% of those of PySCF with all electrons, though each metal had only two or three gases. No larger cell was tried, and no second code has repeated a film.", "lab_check": "Against hydroxyls' measured O 1s shifts in eight crystalline hydroxides and oxyhydroxides, r²SCAN's were 14% (0.16 eV) off on average, mostly too small, which passes our bar of 25%. LAK's and HSE06's were 12% off. In amorphous InGaZnO₄, ZnGa₂O₄ and ZnAl₂O₄, seven separations of O 1s from a metal's line, less the same in that metal's own oxide, were 92% (0.23 eV) off in r²SCAN, which misses that bar, though the sources themselves scatter by 0.1 to 0.3 eV. The shifts of metal–metal bonds in GaSe and InSe had the right sign and were 33% too small, but are too few for a test. No shift at a vacancy or a hydride was checked.", "series": "XPS shifts: added H atoms in amorphous InGaZnO₄ (cooled at 270 K/ps)", "cell": {"name": "cell 5, site 112", "atoms_with_no_defect": "In24 Ga24 Zn24 O96", "side_Å": 12.91, "film's_density_g/cm³": 5.75}, "charge": "+1", "hydrogen_is": "a hydroxyl", "atoms_within_4_Å_of_the_defect_or_described_below,_by_their_numbers_in_this_cell,_xyz_in_Å": "H 168: 0.00 0.00 0.00; O 74: 0.31 -0.83 0.41; Ga 34: -1.05 -2.18 0.17; O 160: 0.11 2.14 -1.25; O 112: -2.31 -0.91 -0.44; In 8: 2.36 -0.90 -0.72; O 81: -1.36 1.80 1.40; O 90: 2.46 1.12 -0.12; In 2: -0.23 0.58 2.72; Zn 66: 0.51 0.89 -2.73; Ga 38: -1.24 2.80 -0.26; Ga 39: -2.39 0.24 -2.00; O 92: 1.41 -0.86 -2.73; In 13: -3.07 0.50 1.05; O 78: -2.76 1.68 -0.91; O 116: -2.15 -0.54 2.70; O 79: -1.24 0.50 -3.32; Zn 67: 1.93 2.79 -1.21; Ga 35: 2.54 2.13 1.43; O 118: -1.04 -3.22 -1.33; O 129: 1.08 2.36 2.56; O 153: 1.20 -0.65 3.42; O 110: 0.91 -3.35 1.36; O 80: 1.98 -2.95 -1.24; Zn 62: 1.92 -2.13 2.50; O 97: -1.85 -3.14 1.55", "about_this_form": ["The perfect film here is a lower form of the cell, to which the search for this defect led, though the drawn atoms are the first form's."], "atoms": [{"line": "O 1s of atom 74", "is": "a hydroxyl's O", "neighbours_(and_how_many_O_each_metal_has)": "Ga at 1.93 Å (4 O), In at 2.35 Å (6 O); H at 0.975 Å", "from_the_defect_Å": 0.97, "in_the_perfect_film": "Ga at 1.86 Å (4 O), In at 2.25 Å (6 O), In at 2.32 Å (6 O)", "moved_from_there_Å": 0.28, "initial-state_shift_in_r²SCAN_eV": 1.32, "of_which_the_change_from_the_perfect_film_eV": 1.56, "shift_with_the_hole_eV": {"r²SCAN": 1.94, "LAK": 2.13, "HSE06": 1.96}}, {"line": "Ga 2p of atom 34", "is": "the most changed metal within 4 Å", "neighbours": "O at 1.82, 1.86, 1.89 and 1.93 Å; nearest metal Zn at 3.27 Å", "from_the_defect_Å": 2.43, "in_the_perfect_film": "O at 1.85, 1.86, 1.90 and 1.91 Å; nearest metal Zn at 3.34 Å", "moved_from_there_Å": 0.11, "initial-state_shift_in_r²SCAN_eV": 0.22, "of_which_the_change_from_the_perfect_film_eV": 0.4, "shift_with_the_hole_eV": {"r²SCAN": 0.28, "LAK": 0.29, "HSE06": 0.3}}], "other_atoms_within_4_Å": {"columns": "the atom (and its neighbours), its distance from the defect in Å, its initial-state shift in r²SCAN, and the change in that from the perfect film, in eV", "rows": ["O 160 (GaZn2) 2.48 -0.73 0.07", "O 112 (In2Ga2) 2.52 0.14 0.11", "In 8 (6 O) 2.63 0.06 0.16", "O 81 (In2GaZn) 2.65 0.05 0.10", "O 90 (InGaZn) 2.71 -0.32 0.02", "In 2 (5 O, was 6 O) 2.79 0.05 0.21", "Zn 66 (4 O) 2.91 -0.59 -0.01", "Ga 38 (5 O) 3.07 -0.37 0.10", "Ga 39 (4 O) 3.13 -0.28 0.04", "O 92 (In2Zn2) 3.20 -0.10 0.08", "In 13 (6 O) 3.28 -0.19 0.08", "O 78 (In2Ga2) 3.36 -0.12 0.06", "O 116 (In2GaZn) 3.49 0.27 0.12", "O 79 (GaZn2) 3.58 -0.50 0.03", "Zn 67 (5 O) 3.60 0.18 0.06", "Ga 35 (4 O) 3.60 -0.03 0.06", "O 118 (InGaZn) 3.64 -0.03 0.13", "O 129 (InGaZn2) 3.64 0.13 0.17", "O 153 (In2Zn) 3.68 -0.21 0.32", "O 110 (InGaZn) 3.73 0.27 0.43", "O 80 (In2Ga) 3.77 -0.30 0.12", "Zn 62 (4 O) 3.80 0.21 0.23", "O 97 (InGa2Zn) 3.96 0.44 0.14"]}, "initial-state_shifts_in_r²SCAN_of_the_cell's_95_O_other_than_a_hydroxyl's": {"mean_change_from_the_perfect_film_of_the_14_within_4_Å_eV": 0.14, "greatest_eV": {"here": 1.0, "at_the_same_sites_in_the_perfect_film": 0.99}, "number_over_+0.8_eV": {"here": 3, "at_the_same_sites_in_the_perfect_film": 3}}, "rough_addition_to_the_shifts_beside_the_defect_if_it_were_alone,_with_no_background_or_free_carriers,_as_a_point_charge_in_the_film's_calculated_static_permittivity_eV": 0.21, "mean_seconds_for_one_hole_on_16_vCPUs,_with_the_last_two_starting_from_r²SCAN's_orbitals": {"the start in PBEsol": 291, "r²SCAN": 474, "LAK": 532, "HSE06": 3136}, "run_times": ["r²SCAN ground state, with core levels and field gradients, in VASP, 2 runs (168 to 169 atoms): 538 to 888 s each on 16 vCPUs (AMD EPYC).", "single points with a core hole in r²SCAN, then LAK, then HSE06, in VASP, 2 runs (169 atoms): 4,239 to 4,630 s each on 16 vCPUs (AMD EPYC, Intel Xeon).", "LAK ground state, with core levels and field gradients, in VASP (169 atoms): 991 s on 16 vCPUs (AMD EPYC).", "HSE06 ground state, with core levels and field gradients, in VASP (169 atoms): 2,542 s on 16 vCPUs (Intel Xeon)."]}